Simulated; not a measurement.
{"formula": "Nb3Ru", "space_group": "Fm-3m", "property": "relaxed structure and formation energy", "method": {"name": "r²SCAN", "program": "dft", "known_error": "On alloys and other crystals with few anions or none in our tests, it missed measured formation enthalpies by 0.05 eV per atom and volumes by 1.5% on average. Its competing phases and elements may have used any of our builds. Put on one zero, their energies agreed within 0.13 meV per atom in nine of ten, but about one magnetic run in fifty ended in another state."}, "notes": ["A learned potential took the relaxation's first steps, and DFT finished it. No distortion of lower symmetry was looked for, except any that an order of spins or orbitals brings, so the crystal may be unstable against one.", "The hull is built from a list of measured and predicted phases of these elements, in the same method. Most of those were relaxed by a learned potential and then loosely by DFT, which in a few left the potential's cell as it was.", "In our tests the cohesive energies of 22 transition metals missed by 0.4 eV per atom on average, and a compound carries its elements' errors in proportion.", "The states at the Fermi level are averaged over about 0.1 eV.", "A label such as Nb1 counts that element's sites, in the structure's order.", "The formation energy is relative to bcc Nb and hcp Ru.", "The relaxed crystal is itself among the listed phases, one from the Materials Project."], "caution": "Some of these results are doubtful; see the notes after them.", "structure": {"cell": {"a": 6.431}, "sites": [["Nb", "4a", 0, 0, 0], ["Nb", "8c", 0.25, 0.25, 0.25], ["Ru", "4b", 0.5, 0.5, 0.5]], "relaxed_in": "r²SCAN", "before_relaxation": {"source": "a calculated one from the Alexandria database", "space_group": "Fm-3m", "cell": {"a": 6.469}, "sites": [["Nb", "4a", 0, 0, 0], ["Nb", "8c", 0.25, 0.25, 0.25], ["Ru", "4b", 0.5, 0.5, 0.5]]}}, "values": {"formation_energy_eV_per_atom": -0.233, "energy_above_hull_meV_per_atom": 14, "cohesive_energy_eV_per_atom": 6.63, "band_gap_eV": 0.0, "states_at_fermi_level_per_eV_per_atom": 0.57, "unenhanced_sommerfeld_coefficient_mJ_per_K2_per_mol_of_atoms": 1.34, "density_g_per_cm3": 9.48, "volume_Å3_per_atom": 16.62, "magnetic_order": "none", "dimensions_of_bonding": 3, "is_polar": false, "nearest_neighbours_Å": {"Nb–Nb": 2.78, "Nb–Ru": 2.78}, "neighbours": {"Nb1": "8 Nb at 2.78 Å and 6 Ru at 3.22 Å", "Nb2": "10 Nb (4 at 2.78 and 6 at 3.22 Å) and 4 Ru at 2.78 Å", "Ru": "14 Nb (8 at 2.78 and 6 at 3.22 Å)"}, "lowest_mixture_of_other_formulas": [{"formula": "Nb2Ru", "space_group": "P-3m1", "share_of_atoms": 0.5, "formation_energy_eV_per_atom": -0.275, "structure_is_from": "OQMD"}, {"formula": "Nb5Ru", "space_group": "Cmmm", "share_of_atoms": 0.5, "formation_energy_eV_per_atom": -0.174, "structure_is_from": "OQMD"}], "energy_above_that_mixture_meV_per_atom": -8}, "notes_on_the_results": {"notes": ["The crystal lies 14 meV per atom above another structure of this formula, one from OQMD in space group P4/mmm. That structure has a formation energy of −0.247 eV per atom and 16.7 Å³ per atom, and is listed with 4 atoms in its primitive cell. On its own mesh of k-points, that structure's gap is zero in r²SCAN.", "No lower state came from starting with parallel or opposed spins."]}, "run_times": {"relaxation_and_ground_state": ["The learned potential PET-MAD, first guess at the structure, which DFT may not use (4 atoms): 9 s on 4 vCPUs (Intel Xeon).", "r²SCAN single point, 7 runs: from 3 s (4 atoms, 5×5×5 k-mesh, spin-polarised) to 10 s (8 atoms, 256 k-points, spin-polarised, light settings) on 4 vCPUs, summing to 40 s.", "r²SCAN relaxation, 2 runs (4 atoms): 4 s (8×8×8 k-mesh, 5 steps) and 7 s (15×15×15 k-mesh, 4 steps) on 4 vCPUs (AMD EPYC).", "r²SCAN single point with band energies (4 atoms, 9×9×9 k-mesh, bands at 132 k-points): 6 s on 4 vCPUs (Intel Xeon).", "Together these used 4.4 vCPU-minutes."]}}